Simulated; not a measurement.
{"formula": "K4IBr2Cl", "space_group": "Imma", "property": "orbital make-up of the electronic states", "method": {"name": "r²SCAN+rVV10, with Löwdin's projections of the states", "program": "our DFT code", "known_error": "In our tests on 61 crystals, our DFT code and VASP agreed within 0.05 eV on a centre and 1 point on a share nine times in ten, but another choice of orbitals often changes a share by 10 to 60% of itself, and typically moves a centre by 0.1 eV, or by 0.3 for an early metal's d and 0.7 for a metal's p."}, "notes": ["Our DFT code projects the states on free atoms' orbitals, made orthogonal by Löwdin's method, and our own script averages over energy, so counts and shares are approximate.", "A shell's centre is the mean energy of the middle 80% of its filled states, over all its element's atoms, and its marks are the means around their 10% and 90% points. Its count includes its share of the bonds, so a formally empty shell has one too.", "Energies are from the valence-band top, and states are counted down to −17 eV. A shell may have gaps between its marks, so its centre is a mean and needn't be a level. Weight in a distant band can pull a mark far out, and the centre too.", "The shares of the highest filled and the lowest empty state are means over any states that are degenerate with them. Those within 0.3 eV can differ, since a flatter band nearby can outweigh that state.", "These states are calculated without spin–orbit coupling, which would split Br 4p and I 5p.", "The remaining notes are on the crystal's structure and ground state.", "The gap of a halide in r²SCAN+rVV10 is typically 25 to 35% too narrow, by our tests.", "With spin–orbit coupling a gap in r²SCAN+rVV10 is usually too narrow, so it needn't be nearer the real one than the gap without."], "caution": "Some of these results are doubtful; see the notes after them.", "values": {"filled_shells": {"K 3p": {"electrons_per_atom": 6.0, "centre_eV": -11.95, "lower_mark_eV": -12.1, "upper_mark_eV": -11.8}, "I 5p": {"electrons_per_atom": 5.7, "centre_eV": -0.49, "lower_mark_eV": -1.1, "upper_mark_eV": -0.2}, "Br 4p": {"electrons_per_atom": 5.8, "centre_eV": -0.98, "lower_mark_eV": -1.5, "upper_mark_eV": -0.5}, "Cl 3p": {"electrons_per_atom": 5.8, "centre_eV": -1.24, "lower_mark_eV": -1.5, "upper_mark_eV": -0.9}}, "shares_within_0.3_eV_of_the_valence_band_top_percent": {"I 5p": 72, "Br 4p": 25, "Cl 3p": 1, "the rest": 1}, "shares_within_0.3_eV_of_the_conduction_band_bottom_percent": {"Br 4p": 1, "I 5p": 1, "the rest": 98}, "shares_of_the_highest_filled_state_percent": {"I 5p": 91, "Br 4p": 7, "Cl 3p": 1, "the rest": 1}, "shares_of_the_lowest_empty_state_percent": {"the rest": 100}}, "structure": {"cell": {"a": 9.333, "b": 9.329, "c": 13.196}, "sites": [["K", "8h", 0, 0.0123, 0.7455], ["K", "8i", 0.2421, 0.25, 0.5058], ["I", "4c", 0.25, 0.25, 0.25], ["Br", "4a", 0, 0, 0], ["Br", "4d", 0.25, 0.25, 0.75], ["Cl", "4b", 0, 0, 0.5]], "relaxed_in": "r²SCAN+rVV10", "starting_structure": "a calculated one from the Alexandria database"}, "ground_state": {"method": "r²SCAN+rVV10", "program": "our DFT code", "energy_above_hull_meV_per_atom": 20, "magnetic_order": "none"}, "notes_on_the_results": {"notes": ["The highest energy at which K 3p holds most of the states is −11.70 eV, and the next band begins 1.15 eV above that.", "The rest of the states lies in shells that aren't named, such as most elements' outer s, or in no orbital, as between the atoms. At the conduction-band bottom it is so large that the named shells are a poor description. Most metals' empty p shells aren't projected on, so their neighbours' counts and shares take in part of that weight."]}, "run_times": {"this_property": ["Our DFT code, r²SCAN+rVV10 single point with density of states (16 atoms, 4×4×4 k-mesh, 9×9×9 k-mesh for the density of states): 79 s on 16 vCPUs (Intel Xeon)."]}}